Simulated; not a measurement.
{"formula": "CoMnWO6", "space_group": "P-31c", "property": "magnetic ordering temperature, exchange couplings and magnons", "method": {"name": "r²SCAN linear response, with a classical Monte Carlo", "program": "The DFT code and UppASD 6.0.2"}, "notes": ["The spins are turned slightly, with all the electrons free to relax, and the energy is mapped on E = −Σ J e·e over pairs of unit vectors, so a positive J favours parallel spins.", "The response leaves out the U with which the crystal was relaxed.", "The Curie–Weiss temperature is much rougher than an ordering temperature, and can have the wrong sign where couplings compete.", "A coupling's neighbours are the number of such pairs that an atom of its first site has, on average.", "With the same couplings, quantum spins S would have mean-field and Curie–Weiss temperatures (S + 1)/S times as large as these classical ones.", "The values leave out spin–orbit coupling.", "The remaining notes are on the crystal's structure and ground state.", "In our tests on oxides, the gap in r²SCAN with a U missed measured ones by 0.5 eV on average, and was about as often too wide as too narrow.", "r²SCAN+U can choose the wrong magnetic order, or give one to a crystal that really has none."], "values": {"curie_temperature_K": 144, "mean_field_temperature_K": 204, "curie_weiss_temperature_K": -231, "model_keeps_the_order": true, "magnon_bandwidth_meV": 39, "mean_spins_with_what_they_induce_μB": {"Co": 2.94, "Mn": 2.94}, "chief_couplings": [{"pair": "Co–Mn", "distance_Å": 3.63, "neighbours": 6, "spins": "opposed", "J_meV": -9.2}, {"pair": "Co–Co", "distance_Å": 4.96, "neighbours": 6, "spins": "parallel", "J_meV": -0.6}, {"pair": "Co–Co", "distance_Å": 6.67, "neighbours": 6, "spins": "parallel", "J_meV": -0.8}, {"pair": "Co–Co", "distance_Å": 6.67, "neighbours": 6, "spins": "parallel", "J_meV": 0.2}]}, "structure": {"cell": {"a": 4.955, "c": 8.915}, "sites": [["Co", "2b", 0, 0, 0], ["Mn", "2c", "1/3", "2/3", 0.25], ["W", "2d", "2/3", "1/3", 0.25], ["O", "12i", 0.0028, 0.3563, 0.1338]], "relaxed_in": "r²SCAN+U (U = 2.3 eV on Co, 1.7 eV on Mn and 3 eV on W)", "starting_structure": "a calculated one from the Alexandria database"}, "ground_state": {"method": "r²SCAN+U", "program": "dft", "energy_above_hull_meV_per_atom": 59, "magnetic_order": "ferrimagnetic"}, "notes_on_the_results": {"notes": ["In this calculation it is an insulator.", "All of one atom's couplings add up to: Co +48.8, Mn +56.5 meV. In such a sum each counts as positive where it favours this order. The model fades them out between 7 and 14 Å, and each sum is of the faded ones, though the chief couplings are given whole. In the model, parallel spins lie 56 meV per spin above this order, with the structure held.", "In the model this order is stable against every small turn, so no spiral, canting or other order lies lower.", "The magnons are from linear spin-wave theory without anisotropy, and long waves travel at 12 km/s.", "The response is on a k-mesh of 144 points, with a smearing of 0.05 eV.", "For Cr, Mn, Fe and Ni, r²SCAN's couplings are usually too strong (judging by Alaei et al., arXiv:2504.15764). Classical spins order too low, which partly hides that in the temperature."]}, "run_times": {"this_property": ["r²SCAN single point (18 atoms, 75 k-points, spin-polarised, light settings): 17 s on 4 vCPUs (AMD EPYC).", "r²SCAN single point with exchange couplings (18 atoms, 144 k-points, spin-polarised): 83 s on 16 vCPUs (Intel Xeon).", "UppASD, classical Heisenberg Monte Carlo temperature scan with the model's ground state and spin waves (4 spins and 500 couplings per cell, supercells of some thousands of spins): 3.1 min on 2 vCPUs (AMD EPYC).", "Together these used 30 vCPU-minutes."]}}